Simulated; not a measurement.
{"formula": "C4H5CdN3O6", "space_group": "P2_1/c", "property": "orbital make-up of the electronic states", "method": {"name": "r²SCAN+rVV10, with Löwdin's projections of the states", "program": "our DFT code", "known_error": "In our tests on 61 crystals, our DFT code and VASP agreed within 0.05 eV on a centre and 1 point on a share nine times in ten, but another choice of orbitals often changes a share by 10 to 60% of itself, and typically moves a centre by 0.1 eV, or by 0.3 for an early metal's d and 0.7 for a metal's p."}, "notes": ["Our DFT code projects the states on free atoms' orbitals, made orthogonal by Löwdin's method, and our own script averages over energy, so counts and shares are approximate.", "A shell's centre is the mean energy of the middle 80% of its filled states, over all its element's atoms, and its marks are the means around their 10% and 90% points. Its count includes its share of the bonds, so a formally empty shell has one too.", "In our tests against measurement (in arXiv:1505.05245 and arXiv:2007.11150), r²SCAN put the d states of Zn and Cd 1.6 to 3.2 eV too high.", "Energies are from the valence-band top, and states are counted down to −12 eV, or −17 for Cd 4d. A shell may have gaps between its marks, so its centre is a mean and needn't be a level. Weight in a distant band can pull a mark far out, and the centre too.", "The shares of the highest filled and the lowest empty state are means over any states that are degenerate with them. Those within 0.3 eV can differ, since a flatter band nearby can outweigh that state.", "The rest of the states lies in shells that aren't named, such as most elements' outer s, or in no orbital, as between the atoms. Most metals' empty p shells aren't projected on, so their neighbours' counts and shares take in part of that weight.", "The remaining notes are on the crystal's structure and ground state.", "The gap in r²SCAN+rVV10 is typically 20 to 30% too narrow, by our tests."], "caution": "Some of these results are doubtful; see the notes after them.", "values": {"filled_shells": {"Cd 4d": {"electrons_per_atom": 10.0, "centre_eV": -5.57, "lower_mark_eV": -6.6, "upper_mark_eV": -3.5}, "C 2p": {"electrons_per_atom": 2.1, "centre_eV": -5.82, "lower_mark_eV": -11.0, "upper_mark_eV": -1.0}, "O 2p": {"electrons_per_atom": 4.9, "centre_eV": -2.87, "lower_mark_eV": -7.0, "upper_mark_eV": -0.3}, "N 2p": {"electrons_per_atom": 3.5, "centre_eV": -4.66, "lower_mark_eV": -10.2, "upper_mark_eV": -1.1}, "H 1s": {"electrons_per_atom": 0.4, "centre_eV": -6.91, "lower_mark_eV": -9.5, "upper_mark_eV": -4.0}}, "shares_within_0.3_eV_of_the_valence_band_top_percent": {"O 2p": 86, "C 2p": 4, "N 2p": 4, "Cd 4d": 3, "the rest": 3}, "shares_within_0.3_eV_of_the_conduction_band_bottom_percent": {"N 2p": 42, "C 2p": 35, "O 2p": 19, "H 1s": 1, "the rest": 4}, "shares_of_the_highest_filled_state_percent": {"O 2p": 90, "Cd 4d": 3, "C 2p": 3, "N 2p": 1, "the rest": 2}, "shares_of_the_lowest_empty_state_percent": {"N 2p": 41, "C 2p": 35, "O 2p": 19, "H 1s": 1, "the rest": 4}}, "structure": {"cell": {"a": 7.395, "b": 9.946, "c": 10.518, "beta": 93.24}, "sites": [["Cd", "4e", 0.198, 0.0918, 0.321], ["C", "4e", 0.114, 0.1812, 0.0343], ["C", "4e", 0.2126, 0.0502, 0.0302], ["C", "4e", 0.3607, 0.6203, 0.5964], ["C", "4e", 0.4648, 0.7217, 0.6757], ["O", "4e", 0.0697, 0.2376, 0.9313], ["O", "4e", 0.0781, 0.0175, 0.6865], ["O", "4e", 0.0842, 0.2219, 0.1451], ["O", "4e", 0.2505, 0.5573, 0.9803], ["O", "4e", 0.4734, 0.7061, 0.7927], ["O", "4e", 0.4627, 0.1873, 0.389], ["N", "4e", 0.2534, 0.5141, 0.425], ["N", "4e", 0.2766, 0.5123, 0.6374], ["N", "4e", 0.3467, 0.6215, 0.4687], ["H", "4e", 0.065, 0.1158, 0.6702], ["H", "4e", 0.1469, 0.4908, 0.2691], ["H", "4e", 0.1942, 0.5357, 0.0605], ["H", "4e", 0.3714, 0.5902, 1.0042], ["H", "4e", 0.3987, 0.6902, 0.4057]], "relaxed_in": "r²SCAN+rVV10", "starting_structure": "a measured one from the Crystallography Open Database"}, "ground_state": {"method": "r²SCAN+rVV10", "program": "our DFT code", "energy_above_hull_meV_per_atom": 127, "magnetic_order": "none"}, "notes_on_the_results": {"notes": ["What a shell has below the lowest energy that is counted, as in the 2s bands of N, O and F, is left out, so its count can be short. That limit may run through a band here, so the marks and centres of C 2p and N 2p may depend on it."]}, "run_times": {"this_property": ["Our DFT code, r²SCAN+rVV10 single point with density of states (76 atoms, 36 k-points, 288-point k-mesh for the density of states): 6.0 min on 16 vCPUs (Intel Xeon)."]}}